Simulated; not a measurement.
{"formula": "AgAlSiSe4", "space_group": "I-4", "property": "refractive index and optical absorption", "method": {"name": "r²SCAN+rVV10 by independent particles, moved to HSE06's gap, without excitons, local fields, phonons or spin–orbit coupling", "program": "dft", "known_error": "In our tests on 54 crystals with direct gaps over 1.2 eV, it missed the refractive index measured below the gap by 3% on average, while Abbe numbers were about a quarter too high, and absorption near the edge was often only half the measured."}, "notes": ["The onsets share the error of HSE06's gap. In our tests on 80 compounds of Cu or Ag, HSE06 missed the measured gap by 0.35 eV on average, and was usually too narrow.", "The remaining notes are on the crystal's structure and ground state.", "r²SCAN+rVV10 puts Cu's and Ag's filled d levels too high, so such a compound's gap is typically 0.6 to 1.1 eV too narrow, and can close."], "values": {"refractive_index_at_long_wavelengths": 2.52, "electronic_permittivity": 6.34, "refractive_index_at_589_nm": 2.68, "refractive_index_at_589_nm_by_polarisation": {"across c": 2.69, "along c": 2.64}, "birefringence_at_long_wavelengths": 0.043, "birefringence_at_589_nm": 0.051, "abbe_number": 12, "onset_of_direct_absorption_at_1_per_μm_eV": 3.31, "onset_above_band_gap_eV": 0.36, "onset_of_direct_absorption_at_10_per_μm_eV": 3.61, "direct_absorption_at_589_nm_per_μm": 0, "efficiency_of_an_ideal_solar_cell_0.5_μm_thick_by_direct_absorption_percent": 1.9}, "structure": {"cell": {"a": 5.766, "c": 10.184}, "sites": [["Ag", "2a", 0, 0, 0], ["Al", "2c", 0, 0.5, 0.25], ["Si", "2b", 0, 0, 0.5], ["Se", "8g", 0.2166, 0.2304, 0.6354]], "relaxed_in": "r²SCAN+rVV10", "starting_structure": "a guess, made by putting other elements into a structure that a learned potential had relaxed, and scaling its cell"}, "ground_state": {"method": "r²SCAN+rVV10", "program": "dft", "energy_above_hull_meV_per_atom": 0, "magnetic_order": "none"}, "notes_on_the_results": {"notes": ["Every transition is moved up by 0.53 eV, which makes the least direct gap 3.28 eV, as in HSE06. The band gap in HSE06 is 2.94 eV, and without phonons nothing is absorbed between the two.", "The transition across r²SCAN+rVV10's least direct gap, at Γ, is allowed: its Kane energy 2|p|²/m is 10.43 eV, as a mean over polarisations (11 across c and 8.8 along c). That is summed over the 3 transitions within about 0.03 eV of the lowest.", "The polarisations' onsets lie close together: their spread, from where one reaches 1 per μm to where all do, is 0.03 eV.", "Up to 10 eV, the mean ε₂, smoothed, has peaks of 9.9 at 5.2 eV and 9.9 at 6.0 eV.", "Sunlight (AM1.5G) offers 2.2 mA/cm² above the band gap of 2.94 eV, of which a film 500 nm thick on a mirror, with no reflection at its front, absorbs 0.8 by direct transitions. With only the radiative loss of a perfect absorber with that gap, a film's efficiency would be 1.9%. With so indirect a gap a real film also absorbs with a phonon's help, as silicon does, and could be far more efficient."]}, "run_times": {"this_property": ["HSE06 single point with band energies (7 atoms, 4×4×4 k-mesh, bands at 4 k-points): 26 s on 16 vCPUs (AMD EPYC).", "r²SCAN+rVV10 single point with independent-particle optics, 2 runs (7 atoms, 5×5×5 k-mesh): 30 s (1 k-point for the optics, 15 empty bands) and 2.2 min (32 empty bands) on 4 vCPUs (AMD EPYC).", "Together these used 18 vCPU-minutes."]}}